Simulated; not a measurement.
{"formula": "BaCa2Si6", "space_group": "Immm", "property": "relaxed structure and formation energy", "method": {"name": "r²SCAN", "program": "dft", "known_error": "On alloys and other crystals with few anions or none in our tests, it missed measured formation enthalpies by 0.05 eV per atom and volumes by 1.5% on average. Its competing phases and elements may have used any of our builds. Put on one zero, their energies agreed within 0.13 meV per atom in nine of ten, but about one magnetic run in fifty ended in another state."}, "notes": ["A learned potential took the relaxation's first steps, and DFT finished it. No distortion of lower symmetry was looked for, except any that an order of spins or orbitals brings, so the crystal may be unstable against one.", "The hull is built from a list of measured and predicted phases of these elements, in the same method. Most of those were relaxed by a learned potential and then loosely by DFT, which in a few left the potential's cell as it was.", "The states at the Fermi level are averaged over about 0.1 eV.", "A label such as Si1 counts that element's sites, in the structure's order.", "The formation energy is relative to bcc Ba, fcc Ca and diamond Si.", "Our list of phases has no other structure of this formula, so none was compared."], "structure": {"cell": {"a": 4.205, "b": 9.28, "c": 10.816}, "sites": [["Ba", "2a", 0, 0, 0], ["Ca", "4j", 0.5, 0, 0.3413], ["Si", "4h", 0, 0.1353, 0.5], ["Si", "8l", 0, 0.2559, 0.3138]], "relaxed_in": "r²SCAN", "before_relaxation": {"source": "a calculated one from the Alexandria database", "space_group": "Immm", "cell": {"a": 4.216, "b": 9.305, "c": 10.877}, "sites": [["Ba", "2a", 0, 0, 0], ["Ca", "4j", 0.5, 0, 0.3417], ["Si", "4h", 0, 0.1353, 0.5], ["Si", "8l", 0, 0.257, 0.3139]]}}, "values": {"formation_energy_eV_per_atom": -0.33, "energy_above_hull_meV_per_atom": 109, "cohesive_energy_eV_per_atom": 4.13, "band_gap_eV": 0.0, "states_at_fermi_level_per_eV_per_atom": 0.15, "unenhanced_sommerfeld_coefficient_mJ_per_K2_per_mol_of_atoms": 0.36, "density_g_per_cm3": 3.04, "volume_Å3_per_atom": 23.45, "magnetic_order": "none", "dimensions_of_bonding": 3, "is_polar": false, "nearest_neighbours_Å": {"Si–Si": 2.3, "Ca–Si": 2.82, "Ba–Si": 3.69}, "neighbours": {"Ba": "16 Si (8 at 3.69, 4 at 3.98 and 4 at 4.14 Å) and 2 Ba at 4.21 Å", "Ca": "10 Si (2 at 2.82, 4 at 2.99 and 4 at 3.19 Å) and 1 Ca at 3.43 Å", "Si1": "3 Si (2 at 2.30 and 1 at 2.51 Å), 4 Ca at 2.99 Å and 2 Ba at 3.98 Å", "Si2": "3 Si (1 at 2.30 and 2 at 2.52 Å), 3 Ca (1 at 2.82 and 2 at 3.19 Å) and 2 Ba at 3.69 Å [1 more Ba at 4.14 Å]"}, "lowest_mixture_of_other_formulas": [{"formula": "CaSi2", "space_group": "R-3m", "share_of_atoms": 0.667, "formation_energy_eV_per_atom": -0.431, "structure_is_from": "the Materials Project"}, {"formula": "BaSi2", "space_group": "Pnma", "share_of_atoms": 0.333, "formation_energy_eV_per_atom": -0.456, "structure_is_from": "the Materials Project"}], "energy_above_that_mixture_meV_per_atom": 109}, "notes_on_the_results": {"notes": ["No moments survive from a start with parallel spins.", "Its electrons could fill whole bands, but these overlap the next by at least 0.78 eV."]}, "run_times": {"relaxation_and_ground_state": ["The learned potential PET-MAD, first guess at the structure, which DFT may not use (9 atoms): 12 s on 4 vCPUs (Intel Xeon).", "r²SCAN single point, 4 runs (9 atoms): from 8 s (160 k-points, light settings) to 17 s (432 k-points) on 4 vCPUs (AMD EPYC), summing to 46 s.", "r²SCAN relaxation (9 atoms, 192 k-points, 6 steps): 8 s on 16 vCPUs (AMD EPYC).", "r²SCAN single point with band energies (9 atoms, 288 k-points, bands at 204 k-points): 10 s on 16 vCPUs (AMD EPYC).", "Together these used 8.7 vCPU-minutes."]}}